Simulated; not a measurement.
{"formula": "LaSc2Ag2In2", "space_group": "R-3m", "property": "optical response and colour of a metal", "method": {"name": "r²SCAN", "program": "dft", "known_error": "In our tests on 21 metals, its reflectance near 633 nm missed the measured one by 4 percentage points in the median, but by 19 to 28 in copper, TiN and AuAl₂, and in an earlier test by 38 in VN."}, "notes": ["The spectrum is that of independent particles, without local fields or spin–orbit coupling. The free electrons' damping isn't calculated, but taken as 0.1 eV. The transitions between bands are smeared by 0.1 eV, and their lifetimes, which would smooth peaks and dips, are left out.", "A reflectance is a flat surface's at normal incidence, and the colour is that of its mirror reflection in daylight. They and ε are means over polarisations. The film is free-standing and has that mean ε, and the sunlight is AM1.5G. The sphere is far smaller than the wavelength, and a value for a range is a mean over photon energy.", "r²SCAN puts the filled d bands of Ag too high, so any transitions from them begin too low, in a true metal by some tenths of an eV. r²SCAN misplaces the f levels of La, so the transitions from or to them are unreliable.", "The lowest plasmon is taken as the first energy at which ε₁ rises through zero with an ε₂ under 2, or under 5 if that zero is sharp. The strongest peak of energy loss can lie far higher. Over 8 eV ε₁ often grazes zero, so the plasmon can be many eV wide, and another zero could have counted. Its energy hasn't been tested against measurement."], "values": {"unscreened_plasma_energy_of_free_electrons_eV": 1.86, "least_unscreened_plasma_energy_over_polarisations_eV": 1.76, "polarisation_of_plasmon_and_onset": "none, as they are those of the mean ε", "lowest_plasmon_eV": 11.6, "interband_onset_eV": null, "reflectance_percent": {"450 nm": 47, "550 nm": 51, "633 nm": 51, "650 nm": 51}, "permittivity_at_633_nm": {"ε1": 1.5, "ε2": 19}, "interband_ε2": {"0.5 eV": 41, "0.75 eV": 28, "1 eV": 31, "1.25 eV": 28, "1.5 eV": 22, "2 eV": 18, "3 eV": 10, "5 eV": 6.1}, "colour_CIELAB": {"L*": 77, "a*": -1, "b*": 4, "C*": 4}, "sunlight_absorbed_by_an_opaque_piece_percent": 48, "daylight_through_a_10_nm_film_percent": 27, "width_of_hyperbolic_range_eV": 0.0, "absorption_of_a_small_sphere_in_water_um2_per_um3": {"400 to 700 nm": 18, "700 to 1350 nm": 5.3}, "mean_interband_ε2_from_800_to_2500_nm": 29}, "structure": {"cell": {"a": 4.737, "c": 26.227}, "sites": [["La", "3a", 0, 0, 0], ["Sc", "6c", 0, 0, 0.137], ["Ag", "6c", 0, 0, 0.4419], ["In", "6c", 0, 0, 0.2548]], "relaxed_in": "r²SCAN", "starting_structure": "a calculated one from the Alexandria database"}, "ground_state": {"method": "r²SCAN", "program": "dft", "energy_above_hull_meV_per_atom": 79, "magnetic_order": "none"}, "notes_on_the_results": {"notes": ["The free electrons' plasma energy is 1.86 eV (1.9 across c and 1.8 along c). The mean ε₁ first rises through zero at 0.19 eV, but with an ε₂ of 68 that is too damped to count as a plasmon. The lowest zero that is sharp, or has little loss, is the plasmon at 11.60 eV.", "Up to 8 eV, the mean ε₂ of the transitions between bands has a local peak of 8.0 at 5.8 eV. It is already over 1 at 0.3 eV, the lowest energy that is looked at, so no onset is given. A clear window, in which it stays under 1 just above the plasmon, is looked for only where the plasmon lies under 5 eV.", "At 633 nm, depending on the polarisation, it reflects 53% across c and 49% along c, a contrast of 4 points.", "The absorption of a small sphere of it in water has no strong, clear peak between 0.5 and 5 eV, but rises to 71 μm² per μm³ by 5 eV. The sphere's plasmon needs ε₁ near −3.5 and a small ε₂.", "From 2.93 eV to 3.42 eV, ε₁ is negative for one polarisation and positive for another, and that is the widest of several such stretches. But to count as hyperbolic it has to be larger in size than ε₂ in both, and no such range is 0.05 eV wide. Within that stretch it comes nearest at 3.09 eV, where ε is 1.1 + 10i across c and −1.2 + 10i along c."]}, "run_times": {"this_property": ["r²SCAN single point with independent-particle optics (7 atoms, 392 k-points, 119 bands, k·p interpolation between the k-points): 1.7 min on 4 vCPUs (Intel Xeon)."]}}